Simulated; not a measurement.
{"formula": "C12H10Cl3N2Sb", "space_group": "P-1", "property": "relaxed structure and formation energy", "method": {"name": "r²SCAN+rVV10", "program": "dft", "known_error": "On molecular and organic crystals with hydrogen in our tests, none with a Hubbard U, it put 14 formation energies 0.1 eV per atom below their measured enthalpies, and made volumes 5% too small, on average. Its competing phases and elements may have used any of our builds. Put on one zero, their energies agreed within 0.13 meV per atom in nine of ten, but about one magnetic run in fifty ended in another state."}, "notes": ["The values with spin–orbit coupling rest on a further run, with no atom moved. All the others leave it out.", "The hull is built from a list of measured and predicted phases of these elements, in the same method. Most of those were relaxed by a learned potential and then loosely by DFT, which in a few left the potential's cell as it was.", "The formation energy leaves out zero-point energy, which matters with so much hydrogen.", "An organic compound can lie far above the hull and still keep, since its bonds change only over high barriers.", "The groups are judged by their atoms' distances, and leave out bonds to metals.", "A label such as N1 counts that element's sites, in the structure's order.", "Our list of phases has no other structure of this formula, so none was compared.", "The gap in r²SCAN+rVV10 is typically 20 to 30% too narrow, by our tests."], "values": {"formation_energy_eV_per_atom": -0.152, "energy_above_hull_meV_per_atom": 225, "cohesive_energy_eV_per_atom": 4.87, "band_gap_eV": 1.95, "gap_is_direct": false, "least_direct_gap_eV": 2.02, "density_g_per_cm3": 2.05, "volume_Å3_per_atom": 11.89, "magnetic_order": "none", "formation_energy_with_spin_orbit_eV_per_atom": -0.151, "band_gap_with_spin_orbit_eV": 1.94, "least_direct_gap_with_spin_orbit_eV": 2.01, "covalent_groups_of_non_metals_per_formula_unit": {"C12H10N2": 1}, "dimensions_of_bonding": 1, "is_polar": false, "nearest_neighbours_Å": {"H–C": 1.08, "N–C": 1.34, "C–C": 1.35, "N–Sb": 2.37, "Sb–Cl": 2.44, "H–Cl": 2.58}, "neighbours": {"N1 and N2": "2 C at 1.34 Å (119° apart) and 1 Sb at 2.37 to 2.49 Å", "H1, H2, H3, H4, H5, H6, H7, H8, H9 and H10": "1 C at 1.08 to 1.09 Å", "C1, C3, C4 and C9": "1 H at 1.08 to 1.09 Å, 1 N at 1.34 Å and 1 C at 1.38 Å (N–C–C 122 to 123°)", "C2, C6, C7, C8, C11 and C12": "1 H at 1.08 to 1.09 Å and 2 C at 1.35 to 1.45 Å (C–C–C 119 to 125°)", "C5 and C10": "3 C at 1.40 to 1.45 Å", "Sb": "2 N at 2.37 and 2.49 Å and 4 Cl (2 at 2.44 and 2 at 2.98 Å)", "Cl1 and Cl3": "1 Sb at 2.44 Å", "Cl2": "3 H (1 at 2.58, 1 at 2.62 and 1 at 2.65 Å) (bonded to other atoms) and 2 Sb at 2.98 Å (Sb–Cl–Sb 81°)"}, "shortest_distances_of_other_pairs_Å": {"C–Sb": 3.25, "Sb–Sb": 3.88}, "lowest_mixture_of_other_formulas": [{"formula": "NH4Cl", "space_group": "P-43m", "share_of_atoms": 0.429, "formation_energy_eV_per_atom": -0.706, "structure_is_from": "the Materials Project"}, {"formula": "C", "share_of_atoms": 0.411}, {"formula": "CH4", "space_group": "I-43m", "share_of_atoms": 0.089, "formation_energy_eV_per_atom": -0.258, "structure_is_from": "the Materials Project"}, {"formula": "SbCl3", "space_group": "Pnma", "share_of_atoms": 0.048, "formation_energy_eV_per_atom": -1.099, "structure_is_from": "the Materials Project"}, {"formula": "Sb", "share_of_atoms": 0.024}], "energy_above_that_mixture_meV_per_atom": 225}, "structure": {"cell": {"a": 8.879, "b": 8.995, "c": 9.318, "alpha": 79.52, "beta": 68.19, "gamma": 75.48}, "sites": [["N", "2i", 0.0794, 0.1264, 0.2121], ["N", "2i", 0.2666, 0.2389, 0.7236], ["H", "2i", 0.0843, 0.6936, 0.8553], ["H", "2i", 0.074, 0.506, 0.1293], ["H", "2i", 0.1635, 0.4065, 0.5852], ["H", "2i", 0.2548, 0.9595, 0.2775], ["H", "2i", 0.3139, 0.6025, 0.5921], ["H", "2i", 0.3081, 0.5733, 0.1482], ["H", "2i", 0.3802, 0.085, 0.864], ["H", "2i", 0.4248, 0.1412, 0.2705], ["H", "2i", 0.455, 0.737, 0.1216], ["H", "2i", 0.4922, 0.6796, 0.685], ["C", "2i", 0.0294, 0.2763, 0.1711], ["C", "2i", 0.1178, 0.3857, 0.1628], ["C", "2i", 0.2202, 0.0814, 0.2444], ["C", "2i", 0.249, 0.3803, 0.6487], ["C", "2i", 0.2625, 0.3418, 0.201], ["C", "2i", 0.3138, 0.1843, 0.2408], ["C", "2i", 0.3335, 0.4884, 0.6528], ["C", "2i", 0.3495, 0.4591, 0.1993], ["C", "2i", 0.3719, 0.2004, 0.8034], ["C", "2i", 0.4434, 0.4504, 0.7358], ["C", "2i", 0.4627, 0.3007, 0.8114], ["C", "2i", 0.47, 0.434, 0.2608], ["Sb", "2i", 0.0799, 0.0542, 0.7772], ["Cl", "2i", 0.0406, 0.773, 0.4033], ["Cl", "2i", 0.2371, 0.8237, 0.9796], ["Cl", "2i", 0.3023, 0.9173, 0.5708]], "relaxed_in": "r²SCAN+rVV10", "before_relaxation": {"source": "a measured one from the Crystallography Open Database", "space_group": "P-1", "cell": {"a": 8.854, "b": 9.074, "c": 9.445, "alpha": 77.42, "beta": 69.22, "gamma": 75.99}, "sites": [["N", "2i", 0.0811, 0.1192, 0.2138], ["N", "2i", 0.2607, 0.2484, 0.7223], ["H", "2i", 0.0711, 0.6995, 0.8477], ["H", "2i", 0.0797, 0.4844, 0.134], ["H", "2i", 0.1711, 0.4202, 0.5885], ["H", "2i", 0.2626, 0.9686, 0.2689], ["H", "2i", 0.3144, 0.5985, 0.5955], ["H", "2i", 0.324, 0.5538, 0.1505], ["H", "2i", 0.3795, 0.1079, 0.8559], ["H", "2i", 0.4195, 0.1438, 0.2582], ["H", "2i", 0.4692, 0.725, 0.1309], ["H", "2i", 0.4989, 0.6752, 0.6925], ["C", "2i", 0.0296, 0.2689, 0.1744], ["C", "2i", 0.1182, 0.3793, 0.165], ["C", "2i", 0.2244, 0.0749, 0.2433], ["C", "2i", 0.2444, 0.3912, 0.6469], ["C", "2i", 0.264, 0.3357, 0.201], ["C", "2i", 0.3182, 0.179, 0.2375], ["C", "2i", 0.3299, 0.498, 0.6504], ["C", "2i", 0.3529, 0.4529, 0.1992], ["C", "2i", 0.3665, 0.2093, 0.8025], ["C", "2i", 0.4391, 0.459, 0.7345], ["C", "2i", 0.4569, 0.3083, 0.8114], ["C", "2i", 0.4716, 0.4268, 0.2615], ["Sb", "2i", 0.0763, 0.0596, 0.7761], ["Cl", "2i", 0.0404, 0.7693, 0.4074], ["Cl", "2i", 0.2315, 0.8265, 0.9877], ["Cl", "2i", 0.2935, 0.9308, 0.5809]]}}, "measured": ["Measured at 100 K: a = 8.854 Å, b = 9.074 Å, c = 9.445 Å, α = 77.42°, β = 69.22° and γ = 75.99° (Sorg et al., Dalton transactions, 2020; COD 7703798). The relaxed volume is 2.3% smaller. In the measured cell, the relaxed fractional coordinates put every atom within 0.21 Å of its measured place."], "notes_on_the_results": {"notes": ["DFT reaches this structure both by itself and after a learned potential has taken the relaxation's first steps. No distortion of lower symmetry was looked for, except any that an order of spins or orbitals brings, so the crystal may be unstable against one.", "Through its 2 N and 4 Cl, Sb shares an edge with 1 Sb. That count leaves out C.", "The strongest bonds, judged by their lengths, form chains, and the shortest contact between those is H–H at 2.50 Å. Between atoms other than H it is C–C at 3.28 Å.", "The formation energy is relative to N₂ molecules, H₂ molecules, graphite, rhombohedral Sb and Cl₂ molecules.", "No moments survive from a start with parallel spins.", "The band gap is indirect, from the zone-boundary point k = (0.5, 0.5, 0) to the zone-boundary point k = (0, 0, 0.5). The least direct gap lies at the zone-boundary point k = (0, 0, 0.5). Here k is in the reciprocal axes of the conventional cell."]}, "run_times": {"relaxation_and_ground_state": ["The learned potential PET-MAD, first guess at the structure, which DFT may not use (56 atoms): 60 s on 4 vCPUs (AMD EPYC).", "r²SCAN+rVV10 single point, 3 runs (56 atoms): from 10 s (12 k-points) to 19 s (12 k-points, spin-polarised) on 16 vCPUs (AMD EPYC), summing to 45 s.", "r²SCAN+rVV10 relaxation, 5 runs (56 atoms): from 16 s (18 k-points, 2 steps) to 58 s (12 k-points, 15 steps) on 16 vCPUs (AMD EPYC), summing to 2.5 min.", "r²SCAN+rVV10 single point with band energies, 2 runs (56 atoms, 18 k-points): 17 s (bands at 30 k-points) and 23 s (bands at 69 k-points) on 16 vCPUs (AMD EPYC).", "r²SCAN+rVV10+SOC single point with band energies (56 atoms, 12 k-points, bands at 13 k-points): 30 s on 16 vCPUs (AMD EPYC).", "Together these used 75 vCPU-minutes."]}}